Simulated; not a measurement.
{"formula": "RbDyO2", "space_group": "R-3m", "property": "point defect", "of": {"defect": "F on O's site"}, "method": {"name": "r²SCAN supercell at one k-point, searched from several starting structures in PBEsol, corrected for its size, and set against HSE06's band edges", "program": "VASP 6.6.1, with our DFT code for the band edges and the permittivity, and pydefect 0.10.1 for the correction"}, "notes": ["Charges from +1 to −1 were calculated, in a supercell of 48 atoms whose images lie 9.7 Å apart. There, at one mean-value k-point, away from Γ, VASP relaxed nine defect structures with PBEsol, and then, with r²SCAN, the best at each charge that the defect held. A relaxation stops, often at its first step in the second functional, once it is predicted to gain under 4 meV more in the first or 8 meV in the second, and that gain is counted. One that runs out of steps may have up to 50 meV left. The size correction (after Kumagai and Oba) uses a static permittivity of 10.0 to 17.0 by axis.", "Aligned by the mean electrostatic potential, HSE06's valence-band top lies 0.72 eV below r²SCAN's, and its conduction-band bottom 0.27 eV above r²SCAN's, whose gap is 4.08 eV with the supercell's settings. The 4f electrons of Dy are held in the core, so any band edge, level or trapping that they would bring is left out. Unless it is said below, a deep level stays put while those edges move, so its depth changes by that edge's shift.", "The remaining notes are on the crystal's structure and ground state.", "Dy is calculated as trivalent, with its 4f electrons held in the core, so their moment and levels are left out. Its PAW file is pslibrary's, regenerated with an added f projector that was set by agreement with VASP.", "The gap in r²SCAN is usually too narrow, but the 4f levels that are left out, above all Pr's and Tb's, can really lie inside a wide gap, and make the real one narrower still."], "caution": "Some of these results are doubtful; see the notes after them.", "structure": {"cell": {"a": 3.478, "c": 19.527}, "sites": [["Rb", "3a", 0, 0, 0], ["Dy", "3b", 0, 0, 0.5], ["O", "6c", 0, 0, 0.2253]], "relaxed_in": "r²SCAN", "starting_structure": "a measured one from the Crystallography Open Database"}, "values": {"host_band_gap_eV": 5.08, "stable_charges": [1, 0], "transition_levels": [{"charges": "+1/0", "above_valence_band_eV": 5.04, "below_conduction_band_eV": 0.04, "kind": "shallow donor"}], "formation_energy_with_fermi_level_at_valence_band_top_eV": {"+1": -2.52, "0": 2.51}, "formation_energy_with_fermi_level_in_mid_gap_eV": 0.01, "growth_for_these_energies": {"favours_the_defect": "most", "chemical_potentials_from_elements_at_0_K_eV": {"F": -5.74, "O": -4.25}, "in_equilibrium_with": ["elemental Rb", "solid Dy₂O₃ from the Materials Project", "solid RbF from the Materials Project"]}}, "ground_state": {"method": "r²SCAN", "program": "our DFT code", "energy_above_hull_meV_per_atom": 0, "magnetic_order_without_4f_moments": "none"}, "notes_on_the_results": {"notes": ["The level (+1/0) is shallow: no deeper state of its electron was found by a search that began in PBEsol, and a hydrogen-like model with a calculated band mass of 0.57 free-electron masses binds it by roughly 0.038 eV.", "At a charge of +1, it has 3 Dy at 2.47 Å and 3 Rb at 2.91 Å, where O had 3 Dy at 2.31 Å and 3 Rb at 2.91 Å.", "At a charge of −1 the extra electrons spread widely from each of the search's usual starting structures that settled in PBEsol, whose conduction band lies too low. So three distorted starting structures were relaxed again at a k-point where that band lies 0.30 eV higher. None gave a settled structure with those electrons localised in the gap. A DX centre isn't ruled out.", "F₂ and O₂ are taken as no richer than at 1000 K and 1 bar, and all else is at 0 K. With the Fermi level less than 2.52 eV above the valence-band top its energy is below zero, so it would form until it had pushed the Fermi level back.", "Only the nearest neighbours are listed, so longer bonds may be left out. HSE06 often makes so wide a gap too narrow, by a few tenths of an eV or, in the widest, by over 2 eV, so levels may lie further from one edge or both than is given, and one just inside the true gap may be missed. The edges' error also passes into the formation energies of charged states, and of those with a shallow or localised carrier.", "Another form of this crystal is 2 meV per atom lower, so this one may be unstable to a distortion that this supercell can't hold."], "on_the_method": {"known_error": "Twenty donors' levels were 0.15 eV from measured ones on average, but the seven deeper than 0.1 eV were 0.4 off and the worst 1.4; formation energies were 0.5 eV off for Schottky and Frenkel pairs, nearly all in halides, and a like calculation of neutral oxygen vacancies was 0.8 eV off."}}, "run_times": {"this_property": ["Our DFT code, r²SCAN single point (4 atoms, 196 k-points): 5 s on 4 vCPUs (AMD EPYC).", "Our DFT code, HSE06 single point with band energies (4 atoms, 81 k-points, bands at 2 k-points): 19 s on 16 vCPUs (AMD EPYC).", "Our DFT code, r²SCAN single point with band energies (4 atoms, 432 k-points, bands at 4 k-points): 7 s on 4 vCPUs (AMD EPYC).", "Our DFT code, r²SCAN DFPT Γ-point phonons, permittivity and Born charges with their ground state (4 atoms, 196 k-points, 256-point k-mesh for the field's response in a reduced basis, 672-point k-mesh for the sum of the electric susceptibility): 99 s on 4 vCPUs (Intel Xeon 6975P-C).", "pydefect, finite-size charge corrections, 9 runs: 2 to 3 s each on 4 vCPUs (AMD EPYC), summing to 24 s.", "Its runs, timed or not, include those on the perfect crystal, and any on an element, but not those behind its hull of competing phases."]}}